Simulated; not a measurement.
{"formula": "LaGaIrO6", "space_group": "P-31c", "property": "electric field gradients and quadrupole couplings", "method": {"name": "r²SCAN", "program": "dft", "known_error": "These runs use the DFT code's usual PAW data, as the ground state did."}, "notes": ["The gradients are for atoms at rest. Vzz is the tensor's principal value of largest size. A coupling is the size of eQVzz/h, for the isotope's tabulated quadrupole moment Q (Stone, IAEA, INDC(NDS)-0833, 2021).", "Spin–orbit coupling is left out, which can move the gradients at and beside Ir. In our tests it moved some heavy elements' by next to nothing, and Bi's in Bi₂Se₃ by over half.", "The gradient at Ir depends on how its open d shell is filled, which spin–orbit coupling, left out here, can change. In our tests on four salts of Fe with nearly degenerate d orbitals, the splittings were mostly 1.6 to 3 times too large.", "The remaining notes are on the crystal's structure and ground state.", "The magnetic orders were compared without spin–orbit coupling, which is strong on Ir, and can change which is lowest.", "r²SCAN can choose the wrong magnetic order, or give one to a crystal that really has none."], "caution": "The crystal's structure or ground state is in some doubt; see the notes after the results.", "structure": {"cell": {"a": 5.153, "c": 10.382}, "sites": [["La", "2b", 0, 0, 0], ["Ga", "2c", "1/3", "2/3", 0.25], ["Ir", "2d", "2/3", "1/3", 0.25], ["O", "12i", 0.0078, 0.3747, 0.6465]], "relaxed_in": "r²SCAN", "starting_structure": "a calculated one from the Alexandria database"}, "values": {"sites": {"La": {"Vzz_1e21_V_per_m2": -9.46, "asymmetry": 0.06, "isotope": "139La", "quadrupole_coupling_size_MHz": 47.1, "highest_NQR_line_MHz": 10.1}, "Ga": {"Vzz_1e21_V_per_m2": 1.27, "asymmetry": 0.14, "isotope": "69Ga", "quadrupole_coupling_size_MHz": 5.24, "highest_NQR_line_MHz": 2.63}, "Ir": {"Vzz_1e21_V_per_m2": 2.89, "asymmetry": 0.38, "Vzz_axis": "at 50° to its shortest bond (to O)", "isotope": "191Ir", "quadrupole_coupling_size_MHz": 56.9, "highest_NQR_line_MHz": 29.1}, "O": {"Vzz_1e21_V_per_m2": 6.7, "asymmetry": 0.22, "isotope": "17O", "quadrupole_coupling_size_MHz": 4.15, "highest_NQR_line_MHz": 1.23}}}, "ground_state": {"method": "r²SCAN", "program": "dft", "energy_above_hull_meV_per_atom": 11, "magnetic_order": "antiferromagnetic", "kind_of_order_is_decided_in_this_method": null}, "notes_on_the_results": {"notes": ["By Löwdin's projections in the DFT code, Ir's d orbitals hold 6.53 electrons, and dxy + dx²−y² − (dxz + dyz)/2 − dz² is −0.01, with z along the axis of Vzz. These counts move charge from anions to cations, so they compare only between sites with like neighbours, and to about 0.03 electron. A positive imbalance makes Vzz more positive, but uneven p orbitals, which aren't counted, often outweigh it.", "The gradient at Ir is less sure than the known error says.", "The gradients are those of the magnetic state, whose order, uneven filling of the orbitals or slight distortion can give a site a gradient or an asymmetry that the structure's symmetry forbids. Where it makes a site's atoms differ, the largest is given. Vzz runs from +6.45 to +6.70 at O. An NQR line leaves out the hyperfine field of that order, which would split it.", "The remaining notes are on the crystal's structure and ground state.", "The magnetic order is undecided, since the states that were compared may fill their orbitals differently.", "Without a U, the gap in r²SCAN of a compound with moments on an open d shell can be several times too narrow.", "We don't give a verdict on whether the magnetic order is decided, which is in doubt."]}, "run_times": {"this_property": ["r²SCAN single point with electric field gradients (36 atoms, 90 k-points, spin-polarised): 98 s on 16 vCPUs (Intel Xeon).", "r²SCAN single point (36 atoms, 90 k-points, spin-polarised): 45 s on 16 vCPUs (AMD EPYC).", "Together these used 38 vCPU-minutes."]}}